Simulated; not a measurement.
{"formula": "LaInSnGe", "space_group": "Pmmm", "property": "relaxed structure and formation energy", "method": {"name": "r²SCAN", "program": "dft", "known_error": "On alloys and other crystals with few anions or none in our tests, it missed measured formation enthalpies by 0.05 eV per atom and volumes by 1.5% on average. Its competing phases and elements may have used any of our builds. Put on one zero, their energies agreed within 0.13 meV per atom in nine of ten, but about one magnetic run in fifty ended in another state."}, "notes": ["A learned potential took the relaxation's first steps, and DFT finished it. No distortion of lower symmetry was looked for, except any that an order of spins or orbitals brings, so the crystal may be unstable against one.", "The values with spin–orbit coupling rest on a further run, with no atom moved. All the others leave it out.", "The hull is built from a list of measured and predicted phases of these elements, in the same method. Most of those were relaxed by a learned potential and then loosely by DFT, which in a few left the potential's cell as it was.", "The states at the Fermi level are averaged over about 0.1 eV.", "Our list of phases has no other structure of this formula, so none was compared.", "r²SCAN puts grey tin, the reference for Sn, about 0.1 eV per atom too far below white tin, the metal (against the real difference in Mehl et al., arXiv:2010.07168). So a metal's formation energy can be about 0.1 eV too high for each Sn atom, as our fit to measured intermetallics also finds, with a wide scatter. That changes its energy above the hull only where elemental Sn is a competing phase."], "values": {"formation_energy_eV_per_atom": -0.524, "energy_above_hull_meV_per_atom": 66, "cohesive_energy_eV_per_atom": 3.89, "band_gap_eV": 0.0, "states_at_fermi_level_per_eV_per_atom": 0.48, "unenhanced_sommerfeld_coefficient_mJ_per_K2_per_mol_of_atoms": 1.12, "density_g_per_cm3": 7.25, "volume_Å3_per_atom": 25.47, "magnetic_order": "none", "formation_energy_with_spin_orbit_eV_per_atom": -0.526, "band_gap_with_spin_orbit_eV": 0.0, "states_at_fermi_level_with_spin_orbit_per_eV_per_atom": 0.47, "dimensions_of_bonding": 3, "is_polar": false, "nearest_neighbours_Å": {"In–Sn": 3.22, "La–Ge": 3.22}, "neighbours": {"La": "4 Ge at 3.22 Å, 4 Sn at 3.33 Å and 4 In at 3.37 Å [cuboctahedron]", "In": "4 Sn at 3.22 Å, 4 Ge at 3.33 Å and 4 La at 3.37 Å", "Sn": "4 In at 3.22 Å, 4 La at 3.33 Å and 4 Ge at 3.37 Å [cuboctahedron]", "Ge": "4 La at 3.22 Å, 4 In at 3.33 Å and 4 Sn at 3.37 Å [cuboctahedron]"}, "lowest_mixture_of_other_formulas": [{"formula": "La2In3Sn3", "space_group": "Pmmm", "share_of_atoms": 0.667, "formation_energy_eV_per_atom": -0.598, "structure_is_from": "the Materials Project"}, {"formula": "La6Ge11", "space_group": "P2_1/c", "share_of_atoms": 0.236, "formation_energy_eV_per_atom": -0.808, "structure_is_from": "the Materials Project"}, {"formula": "Ge", "share_of_atoms": 0.097}], "energy_above_that_mixture_meV_per_atom": 66}, "structure": {"cell": {"a": 4.496, "b": 4.612, "c": 4.914}, "sites": [["La", "1a", 0, 0, 0], ["In", "1g", 0, 0.5, 0.5], ["Sn", "1d", 0.5, 0, 0.5], ["Ge", "1f", 0.5, 0.5, 0]], "relaxed_in": "r²SCAN", "before_relaxation": {"source": "a calculated one from the Alexandria database", "space_group": "Pmmm", "cell": {"a": 4.559, "b": 4.6, "c": 4.893}, "sites": [["La", "1a", 0, 0, 0], ["In", "1g", 0, 0.5, 0.5], ["Sn", "1d", 0.5, 0, 0.5], ["Ge", "1f", 0.5, 0.5, 0]]}}, "notes_on_the_results": {"notes": ["The formation energy is relative to double hcp La, tetragonal In, grey Sn and diamond Ge.", "No lower state came from starting with parallel or opposed spins."]}, "run_times": {"relaxation_and_ground_state": ["The learned potential PET-MAD, first guess at the structure, which DFT may not use (4 atoms): 15 s on 4 vCPUs (AMD EPYC).", "r²SCAN single point, 10 runs: from 4 s (4 atoms, 320 k-points, light settings) to 15 s (8 atoms, 168 k-points, spin-polarised, light settings) on 4 vCPUs (AMD EPYC), summing to 92 s.", "r²SCAN relaxation (4 atoms, 360 k-points, 5 steps): 13 s on 4 vCPUs (AMD EPYC).", "r²SCAN relaxation (4 atoms, 2,000 k-points, 6 steps): 14 s on 16 vCPUs (AMD EPYC).", "r²SCAN single point with band energies (4 atoms, 432 k-points, bands at 360 k-points): 16 s on 4 vCPUs (AMD EPYC).", "r²SCAN single point with density of states (4 atoms, 1,458 k-points): 25 s on 4 vCPUs (AMD EPYC).", "r²SCAN+SOC single point with density of states (4 atoms, 1,458 k-points): 23 s on 16 vCPUs (AMD EPYC).", "Together these used 21 vCPU-minutes."]}}